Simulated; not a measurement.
{"formula": "Zn2SeS", "space_group": "P3m1", "property": "surface energy and band edges", "of": {"face": "(1 1 -2 0)", "termination": "Zn2SeS, with Zn2SeS at 1.95 Å beneath it as cut"}, "method": {"name": "r²SCAN on a slab, with HSE06 for the band edges that are marked so", "program": "dft", "known_error": "In our tests on ten faces, ionisation energies were on average 0.4 eV off in HSE06 and 0.8 in r²SCAN, and up to 1.1 and 1.7 too low (MgO), and seven faces' affinities 0.3 and 0.4 eV off on average, and up to 0.9 and 1.2; the surface energy is untested."}, "notes": ["The cut breaks 4.6 Zn–S (2.37 Å) and 4.6 Zn–Se (2.42 Å) bonds per nm², for the two new faces together.", "The slab is bare and stoichiometric. A learned potential (PET-OMat) chose its cut and starting positions, from which r²SCAN relaxed it, with its middle held. A reconstruction may have been missed.", "The remaining notes are on the crystal's structure and ground state.", "The gap in r²SCAN is typically 20 to 30% too narrow, by our tests."], "caution": "The crystal's structure or ground state is in some doubt; see the notes after the results.", "values": {"surface_energy_J_per_m2": 0.4, "ionisation_energy_eV": 5.92, "electron_affinity_eV": 3.84, "ionisation_energy_hse06_eV": 6.29, "electron_affinity_hse06_eV": 3.63, "gap_at_face_eV": 2.08, "tensile_surface_stress_averaged_over_directions_N_per_m": 0.2, "outer_atoms_move_out_from_slab_middle_A": {"Zn": {"least": -0.53, "greatest": -0.41}, "Se": 0.28, "S": -0.04}}, "structure": {"cell": {"a": 3.903, "c": 6.411}, "sites": [["Zn", "1a", 0, 0, 0], ["Zn", "1b", "1/3", "2/3", 0.4775], ["Se", "1a", 0, 0, 0.6166], ["S", "1b", "1/3", "2/3", 0.1136]], "relaxed_in": "r²SCAN", "starting_structure": "a calculated one from the Open Quantum Materials Database", "slab": {"atoms": 40, "thickness_A": 19.5, "surface_cell": {"a": 6.41, "b": 6.76, "gamma": 90.0}}}, "ground_state": {"method": "r²SCAN", "program": "dft", "energy_above_hull_meV_per_atom": 16, "magnetic_order": "none"}, "notes_on_the_results": {"notes": ["The remaining notes are on the crystal's structure and ground state.", "Another structure of this formula, one from the Materials Project in space group P-4m2, lies 6 meV per atom below the crystal."]}, "run_times": {"this_property": ["The learned potential PET-OMat, first guess at the structure, which DFT may not use (4 atoms): 12 s on 4 vCPUs (AMD EPYC).", "The learned potential PET-OMat, screening and relaxations of candidate slabs, 3 runs (at most 128 atoms): from 43 s (1 face) to 2.3 min (12 faces) on 16 vCPUs (AMD EPYC), summing to 4.2 min.", "r²SCAN relaxation in a fixed cell, 6 runs (cell with vacuum): from 17 s (20 atoms, 15 k-points, 4 steps) to 94 s (80 atoms, 6 k-points, 5 steps) on 16 vCPUs (AMD EPYC), summing to 4.0 min.", "r²SCAN single point, 7 runs: from 11 s (4 atoms, 156 k-points) to 57 s (28 atoms, 12 k-points, cell with vacuum) on 4 vCPUs (AMD EPYC), summing to 3.2 min.", "r²SCAN single point, 9 runs: from 22 s (56 atoms, 4 k-points, cell with vacuum) to 4.6 min (80 atoms, 42 k-points, cell with vacuum) on 16 vCPUs (AMD EPYC), summing to 10 min.", "r²SCAN single point with band energies, 3 runs (cell with vacuum): from 48 s (28 atoms, 24 k-points, bands at 26 k-points) to 3.3 min (80 atoms, 9 k-points, bands at 17 k-points) on 16 vCPUs (AMD EPYC), summing to 5.0 min.", "r²SCAN single point with band energies, 2 runs (4 atoms, bands at 1 k-point): 6 s (144 k-points) and 6 s (108 k-points) on 4 vCPUs (AMD EPYC).", "HSE06 single point (4 atoms, 144 k-points): 8 s on 16 vCPUs (AMD EPYC).", "HSE06 single point, 3 runs (cell with vacuum): from 3.2 min (20 atoms, 8 k-points) to 41 min (56 atoms, 4 k-points) on 16 vCPUs (AMD EPYC), summing to 48 min.", "Together these used 19 vCPU-hours.", "These runs were for 3 cuts of its faces together."]}}